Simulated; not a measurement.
{"formula": "Mg2Ni3Ir", "space_group": "P6_3/mmc", "property": "optical response and colour of a metal", "method": {"name": "r²SCAN", "program": "dft", "known_error": "In our tests on 21 metals, its reflectance near 633 nm missed the measured one by 4 percentage points in the median, but by 19 to 28 in copper, TiN and AuAl₂, and in an earlier test by 38 in VN."}, "notes": ["The spectrum is that of independent particles, without local fields or spin–orbit coupling. The free electrons' damping isn't calculated, but taken as 0.1 eV. The transitions between bands are smeared by 0.1 eV, and their lifetimes, which would smooth peaks and dips, are left out.", "A reflectance is a flat surface's at normal incidence, and the colour is that of its mirror reflection in daylight. They and ε are means over polarisations. The film is free-standing and has that mean ε, and the sunlight is AM1.5G. The sphere is far smaller than the wavelength, and a value for a range is a mean over photon energy.", "These are the figures of the magnetic order that is given, and can change much with that order. The plasma energy and colour can be far off if the moments are false.", "The lowest plasmon is taken as the first energy at which ε₁ rises through zero with an ε₂ under 2, or under 5 if that zero is sharp. The strongest peak of energy loss can lie far higher. Over 8 eV ε₁ often grazes zero, so the plasmon can be many eV wide, and another zero could have counted. Its energy hasn't been tested against measurement."], "caution": "The crystal's structure or ground state is in some doubt; see the notes after the results.", "structure": {"cell": {"a": 4.794, "c": 8.163}, "sites": [["Mg", "4f", "1/3", "2/3", 0.0634], ["Ni", "6h", 0.8292, 0.6584, 0.25], ["Ir", "2a", 0, 0, 0]], "relaxed_in": "r²SCAN", "starting_structure": "a guess, made by putting other elements into another crystal's structure, and relaxing or resizing it with learned potentials"}, "values": {"unscreened_plasma_energy_of_free_electrons_eV": 3.4, "least_unscreened_plasma_energy_over_polarisations_eV": 2.33, "polarisation_of_plasmon_and_onset": "across c", "lowest_plasmon_eV": 11.54, "interband_onset_eV": null, "reflectance_percent": {"450 nm": 56, "550 nm": 59, "633 nm": 62, "650 nm": 62}, "permittivity_at_633_nm": {"ε1": -5.7, "ε2": 24}, "interband_ε2": {"0.5 eV": 75, "0.75 eV": 63, "1 eV": 55, "1.25 eV": 39, "1.5 eV": 30, "2 eV": 23, "3 eV": 14, "5 eV": 7.2}, "plasmonic_quality_−ε1/ε2_at_633_nm": 0.24, "colour_CIELAB": {"L*": 82, "a*": 1, "b*": 2, "C*": 3}, "sunlight_absorbed_by_an_opaque_piece_percent": 36, "daylight_through_a_10_nm_film_percent": 21, "width_of_hyperbolic_range_eV": 0.0, "absorption_of_a_small_sphere_in_water_um2_per_um3": {"400 to 700 nm": 15, "700 to 1350 nm": 4.0}, "mean_interband_ε2_from_800_to_2500_nm": 51}, "ground_state": {"method": "r²SCAN", "program": "dft", "energy_above_hull_meV_per_atom": 0, "magnetic_order": "ferromagnetic"}, "notes_on_the_results": {"notes": ["The free electrons' plasma energy is 3.40 eV (3.8 across c and 2.3 along c). The plasmon is given for light polarised across c, where the crystal conducts best. That polarisation's ε₁ first rises through zero at 8.76 eV, but with an ε₂ of 2.2 that is too damped to count as a plasmon. With such a loss a zero counts only if its width is under a fifth of its energy, and this one's width is 5.12 eV. The lowest zero that is sharp, or has little loss, is the plasmon at 11.54 eV.", "For light polarised across c, the ε₂ of the transitions between bands is already over 1 at 0.3 eV, the lowest energy that is looked at, so no onset is given. A clear window, in which it stays under 1 just above the plasmon, is looked for only where the plasmon lies under 5 eV.", "The absorption of a small sphere of it in water has no strong, clear peak between 0.5 and 5 eV, but rises to 71 μm² per μm³ by 5 eV. The sphere's plasmon needs ε₁ near −3.5 and a small ε₂.", "From 0.3 eV, the lowest energy that is looked at, to 1.90 eV, ε₁ is negative for one polarisation and positive for another. But to count as hyperbolic it has to be larger in size than ε₂ in both, and no such range is 0.05 eV wide. Within that stretch it comes nearest at 0.36 eV, where ε is −42 + 123i across c and 22 + 65i along c.", "The remaining notes are on the crystal's structure and ground state.", "Learned potentials relaxed some other structures of this formula and put them higher, and DFT didn't calculate them, so one may still be lower.", "DFT often gives a metal weak moments that the real one lacks, so this one's may not be real."]}, "run_times": {"this_property": ["r²SCAN single point with independent-particle optics (12 atoms, 726 k-points, 185 bands, k·p interpolation between the k-points, spin-polarised): 1.9 min on 16 vCPUs (AMD EPYC)."]}}